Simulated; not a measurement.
{"step": "CCCCHO* → CCCCO* + H*", "face": "Ru(10-11)", "about": "Part of a network of reactions for the thermal atomic layer deposition of Ru on itself. The slab was cut from the crystal at rev-vdW-DF2's lattice (a = 2.711, c = 4.276 Å), and is 6.5 Å thick, with its lowest 50% of atoms held. In rev-vdW-DF2 its surface energy is 10% above that of the lowest face that was tried, (0001). In rev-vdW-DF2's tests of this slab with Cl, CO and an adatom, a finer k-mesh than the energies' moved an energy of adsorption by up to 0.02 eV (1.0%), a wider cell (where the site was the same) by 0.008 eV (0.4%), and more held layers by 0.09 eV (4.8%), where the percentages are of those energies' mean size.", "method": "Plane-wave PAW DFT in our DFT code. rev-vdW-DF2 made the structures and vibrations, from starts that learned potentials proposed, and r²SCAN+rVV10, optB88-vdW and RPBE are single points on those structures. optB88-vdW is close kin to rev-vdW-DF2, so their agreement shows little, and RPBE has no dispersion, so it binds large fragments too weakly. A star marks what is adsorbed. Each fragment is alone in its cell on a clean face, where a film that grows is crowded and rough. Energies are electronic, with no zero-point energy unless they say so. The slab is Ru56, with its lowest 28 atoms held, in a cell of 0.93 nm² by 22.5 Å, with a dipole correction. Its k-mesh is 2×2 shifted for structures and 3×3 for energies, which are extrapolated from a Gaussian smearing of 0.2 eV. Each energy had a search for lower electronic states. rev-vdW-DF2's also tested for a magnet, and the other methods have spin only where it found one. Wavenumbers are with the slab held still, so by the reduced mass the stretch of a bond to one of its atoms is too low, by up to about half where that atom is much the lighter. Reactants and products are each at their lowest found, and apart, from runs that aren't among those timed here. Atoms count as bonded within 1.22 times the sum of their covalent radii plus 0.1 Å, and hollows of different stacking aren't told apart.", "search": "The learned potential PET-MAD began 18 scans and 40 guesses with the bonds half made, and refined the lowest, which it also tried at 24 other places. Another learned potential climbed from 32 copies of the lowest tops. DFT tried 2 of the lowest paths, and a lower one may exist. Moves between sites and conformers are taken to be faster than the step. One calculator jumped between all these structures, which is the likely cause of any warning on its trajectory's energy.", "known_errors": ["Against 15 barriers of small molecules on Ru, Rh, Ir and NiAl, derived from measurements (three are those of functionals that match molecular beams, one of them RPBE), the mean absolute error was 0.41 eV (46% of the mean size) in rev-vdW-DF2, 0.50 (55%) in r²SCAN+rVV10, 0.35 (39%) in optB88-vdW and 0.16 (18%) in RPBE. On average rev-vdW-DF2 put the 7 from the gas 0.56 eV (77%) too low, the 5 splittings on the surface 0.29 eV (31%) too low and the 3 recombinations 0.28 eV (22%) too high. In rev-vdW-DF2, 29 differences between them of over 0.2 eV (0.87 on average) were 58% off, and 86% had the right sign. So rev-vdW-DF2 missed our pass mark (0.2 eV and 25%, with differences under 50% off and 85% right in sign). RPBE met it. Trends between faces are barely tested. No measured case had a halogen, a precursor or a large ligand, or was on Mo or a silicide.", "A random 162 steps were searched again on PET-MAD alone, about three times as hard and from another seed. In rev-vdW-DF2 its top was over 0.1 eV lower (about 14% of a typical barrier) in 24, and that much higher in 11. Only 10 of the lower ones were converged saddles that lead to the products, and those were at most 0.5 eV lower.", "As a test of the program alone, VASP made r²SCAN+rVV10 single points on the same structures for 1099 steps of smaller fragments without spin. Its barriers differed from our DFT code's by a mean 0.004 eV (0.6% of their mean size), and by at most 0.03."], "outcome": "The top is a saddle that was converged on DFT's forces, with a negative curvature along its mode. DFT relaxations from its two sides gave the structures before and after it. Those could stop at 0.05 eV/Å, so either may be a shelf and no true minimum.", "top_above_the_reactants_eV": {"rev-vdW-DF2": 0.8, "r²SCAN+rVV10": 0.83, "optB88-vdW": 0.87, "RPBE": 0.7, "range": "0.17 eV, 21% of their mean size (0.07 eV without RPBE)"}, "reaction_energy_eV": {"rev-vdW-DF2": 0.14, "r²SCAN+rVV10": 0.11, "optB88-vdW": 0.23, "RPBE": 0.07, "range": "0.16 eV, 116% of their mean size (0.12 eV without RPBE)", "signs": "agree"}, "rates": {"about": "By transition-state theory, at kT/h over the highest in free energy of the top and the two sides, with no tunnelling, diffusion or count of equivalent paths. Where two fragments meet, a constant is per site, and is to be multiplied by both coverages. The adsorbate's atoms vibrate harmonically on a rigid slab, with imaginary modes and those under 50 cm⁻¹ raised to that, which understates the entropy of what is loosely bound.", "°C": [200, 300, 400], "forward": {"rev-vdW-DF2_zero_point_change_to_the_top_eV": -0.16, "rev-vdW-DF2_prefactor_over_the_top_at_300_°C_per_s": "1.6e+13", "log10_rate_constant_per_s": {"rev-vdW-DF2": [6.3, 7.5, 8.4], "r²SCAN+rVV10": [5.9, 7.3, 8.2], "optB88-vdW": [5.5, 6.9, 7.9], "RPBE": [7.4, 8.4, 9.2], "range": [1.9, 1.5, 1.3], "range_without_RPBE": [0.8, 0.6, 0.5]}}, "backward": {"rev-vdW-DF2_zero_point_change_to_the_top_eV": 0.0, "rev-vdW-DF2_prefactor_over_the_top_at_300_°C_per_s": "5.3e+12", "log10_rate_constant_per_s": {"rev-vdW-DF2": [5.6, 6.9, 7.8], "r²SCAN+rVV10": [5.0, 6.4, 7.4], "optB88-vdW": [5.8, 7.0, 7.9], "RPBE": [6.0, 7.2, 8.1], "range": [1.0, 0.8, 0.7], "range_without_RPBE": [0.8, 0.6, 0.5]}}}, "in_rev-vdW-DF2": {"apart": {"CCCCHO*": "C to 4 Ru; C to 2 Ru (×2); O to 1 Ru", "CCCCO*": "C to 4 Ru; C to 2 Ru (×2); C to 1 Ru", "H*": "H to 3 Ru"}, "along_the_path": {"before": {"eV_against_the_top_on_the_structures_mesh": -0.15, "parting_C4–H5_Å": 1.18, "bonded": "C to 4 Ru; C to 2 Ru (×2)"}, "top": {"eV_against_the_top_on_the_structures_mesh": 0.0, "parting_C4–H5_Å": 1.46, "bonded": "C to 4 Ru; C to 2 Ru (×2); C to 1 Ru; H to 1 Ru"}, "after": {"eV_against_the_top_on_the_structures_mesh": -0.56, "parting_C4–H5_Å": 2.57, "bonded": "C to 4 Ru; C to 2 Ru (×2); C to 1 Ru; H to 2 Ru"}}, "at_the_top": {"bonds_to_the_slab_Å": {"C1–Ru(s)": [2.06, 2.11, 2.28, 2.35], "C2–Ru(s)": [2.17, 2.19], "C3–Ru(s)": [2.05, 2.18], "C4–Ru(s)": [2.24], "H5–Ru(s)": [1.71]}, "own_bonds_Å": {"C1–C2": 1.37, "C2–C3": 1.41, "C3–C4": 1.48, "C4–O6": 1.2}, "bader_charge_e": -1.12, "bader_charges_e": {"C1": -0.41, "C2": -0.29, "C3": -0.22, "C4": 0.91, "H5": -0.06, "O6": -1.05}, "work_function_eV": {"clean": 5.2, "with_it": 5.68}, "d_band_centre_of_the_bonded_atoms_when_clean_eV": -1.38, "largest_move_of_a_slab_atom_Å": 0.15, "wavenumbers_cm-1": "498i 69 160 252 272 324 346 383 400 484 594 665 692 806 1074 1439 1684 1724", "structure_Å": "C1 0.00 0.00 0.96; C2 1.29 -0.07 1.44; C3 2.48 -0.80 1.52; C4 2.86 -2.10 2.11; H5 4.23 -2.40 1.70; O6 2.56 -2.64 3.14; Ru(s) 1.42 1.33 -0.22; Ru(s) 1.42 -1.39 -0.30; Ru(s) -1.27 1.35 0.06; Ru(s) -1.26 -1.42 0.05; Ru(s) 3.71 -0.03 0.06; Ru(s) 3.66 -2.79 0.13"}}, "run_times": ["a search for a fragment's poses with the learned potential PET-MAD (62 atoms): 382 s on 16 vCPUs (Intel Xeon).", "a search for a step's saddles with the learned potential PET-MAD (62 atoms): 1,170 s on 16 vCPUs (Intel Xeon).", "rev-vdW-DF2 search for a saddle and its ends in our DFT code, with the learned potential PET-MAD choosing the steps (62 atoms): 541 s on 16 vCPUs (Intel Xeon).", "rev-vdW-DF2 relaxation of a slab in our DFT code (56 atoms): 27 s on 16 vCPUs (AMD EPYC).", "rev-vdW-DF2 single point on a slab in our DFT code, with a search for lower electronic states, 3 runs (56 to 62 atoms): 19 to 218 s each on 16 vCPUs (AMD EPYC).", "r²SCAN+rVV10 single point on a slab in our DFT code, with a search for lower electronic states, 2 runs (56 to 62 atoms): 133 to 134 s each on 16 vCPUs (AMD EPYC).", "optB88-vdW single point on a slab in our DFT code, with a search for lower electronic states, 2 runs (56 to 62 atoms): 45 to 60 s each on 16 vCPUs (AMD EPYC, Intel Xeon).", "RPBE single point on a slab in our DFT code, with a search for lower electronic states, 2 runs (56 to 62 atoms): 55 to 65 s each on 16 vCPUs (Intel Xeon).", "searches for saddles and their ends with a learned potential, and not DFT (62 atoms): 18 s on one shared H100.", "rev-vdW-DF2 force constants of an adsorbate by finite differences in our DFT code (62 atoms): 558 s on 16 vCPUs (Intel Xeon)."]}